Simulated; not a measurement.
{"formula": "NiRhZnIn", "space_group": "F-43m", "property": "relaxed structure and formation energy", "method": {"name": "r²SCAN", "program": "dft", "known_error": "On magnetic metals in our tests, it missed measured formation enthalpies by 0.08 eV per atom and volumes by 2% on average. Its competing phases and elements may have used any of our builds. Put on one zero, their energies agreed within 0.13 meV per atom in nine of ten, but about one magnetic run in fifty ended in another state."}, "notes": ["A learned potential took the relaxation's first steps, and DFT finished it. No distortion of lower symmetry was looked for, except any that an order of spins or orbitals brings, so the crystal may be unstable against one.", "The hull is built from a list of measured and predicted phases of these elements, in the same method. Most of those were relaxed by a learned potential and then loosely by DFT, which in a few left the potential's cell as it was.", "In our tests the cohesive energies of 22 transition metals missed by 0.4 eV per atom on average, and a compound carries its elements' errors in proportion.", "The states at the Fermi level are averaged over about 0.1 eV.", "Our list of phases has no other structure of this formula, so none was compared."], "caution": "Some of these results are doubtful; see the notes after them.", "values": {"formation_energy_eV_per_atom": -0.309, "energy_above_hull_meV_per_atom": 75, "cohesive_energy_eV_per_atom": 3.8, "band_gap_eV": 0.0, "states_at_fermi_level_per_eV_per_atom": 0.51, "unenhanced_sommerfeld_coefficient_mJ_per_K2_per_mol_of_atoms": 1.21, "density_g_per_cm3": 9.95, "volume_Å3_per_atom": 14.26, "magnetic_order": "ferromagnetic", "kind_of_order_is_decided_in_this_method": false, "net_moment_μB_per_formula_unit": 0.22, "dimensions_of_bonding": 3, "is_polar": false, "nearest_neighbours_Å": {"Ni–In": 2.65, "Rh–Zn": 2.65}, "neighbours": {"Ni": "4 In at 2.65 Å, 4 Zn at 2.65 Å and 6 Rh at 3.06 Å", "Rh": "4 Zn at 2.65 Å, 4 In at 2.65 Å and 6 Ni at 3.06 Å", "Zn": "4 Rh at 2.65 Å, 4 Ni at 2.65 Å and 6 In at 3.06 Å", "In": "4 Ni at 2.65 Å, 4 Rh at 2.65 Å and 6 Zn at 3.06 Å"}, "lowest_mixture_of_other_formulas": [{"formula": "RhIn", "space_group": "Pm-3m", "share_of_atoms": 0.5, "formation_energy_eV_per_atom": -0.515, "structure_is_from": "the Materials Project"}, {"formula": "NiZn", "space_group": "P4/mmm", "share_of_atoms": 0.5, "formation_energy_eV_per_atom": -0.254, "structure_is_from": "the Materials Project"}], "energy_above_that_mixture_meV_per_atom": 75}, "structure": {"cell": {"a": 6.111}, "sites": [["Ni", "4a", 0, 0, 0], ["Rh", "4b", 0.5, 0.5, 0.5], ["Zn", "4c", 0.25, 0.25, 0.25], ["In", "4d", 0.75, 0.75, 0.75]], "relaxed_in": "r²SCAN", "before_relaxation": {"source": "a calculated one from the Open Quantum Materials Database", "space_group": "F-43m", "cell": {"a": 6.168}, "sites": [["Ni", "4a", 0, 0, 0], ["Rh", "4b", 0.5, 0.5, 0.5], ["Zn", "4c", 0.25, 0.25, 0.25], ["In", "4d", 0.75, 0.75, 0.75]]}}, "notes_on_the_results": {"notes": ["The formation energy is relative to ferromagnetic fcc Ni, fcc Rh, hcp Zn and tetragonal In.", "The magnetic order is undecided, since the lowest states are too close to rank with confidence. DFT often gives a metal weak moments that the real one lacks, so this one's may not be real."]}, "run_times": {"relaxation_and_ground_state": ["The learned potential PET-OMat, first guess at the structure, which DFT may not use (4 atoms): 9 s on 4 vCPUs (AMD EPYC).", "r²SCAN single point, 7 runs: from 4 s (4 atoms, 8×8×8 k-mesh, light settings) to 28 s (8 atoms, 256 k-points, spin-polarised, light settings) on 4 vCPUs (AMD EPYC), summing to 77 s.", "r²SCAN relaxation, 4 runs (4 atoms): from 14 s (9×9×9 k-mesh, spin-polarised, 5 steps) to 20 s (15×15×15 k-mesh, 4 steps) on 4 vCPUs (AMD EPYC), summing to 65 s.", "r²SCAN relaxation, 2 runs (4 atoms, 15×15×15 k-mesh, spin-polarised): 8 s (4 steps) and 8 s (2 steps) on 16 vCPUs (AMD EPYC).", "r²SCAN single point with band energies (4 atoms, 15×15×15 k-mesh, bands at 132 k-points, spin-polarised): 24 s on 4 vCPUs (AMD EPYC).", "Together these used 16 vCPU-minutes."]}}